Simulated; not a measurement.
{"formula": "Tl3Sn2TaSe6", "space_group": "C2/m", "property": "electric field gradients and quadrupole couplings", "method": {"name": "r²SCAN+rVV10", "program": "dft", "known_error": "In our tests on 74 crystals, 83 quadrupole couplings of various elements lay typically 10% from the measured ones, and within 25% four times in five, though small ones can be far off."}, "notes": ["The gradients are for atoms at rest. Vzz is the tensor's principal value of largest size. A coupling is the size of eQVzz/h, for the isotope's tabulated quadrupole moment Q (Stone, IAEA, INDC(NDS)-0833, 2021). A site's number counts its element's sites in the structure's order.", "Spin–orbit coupling is left out, which can move the gradients at and beside Tl, Sn and Ta. In our tests it moved some heavy elements' by next to nothing, and Bi's in Bi₂Se₃ by over half.", "We haven't compared a gradient at Tl1 and Tl2 with measurement, so the known error doesn't cover it.", "The remaining notes are on the crystal's structure and ground state.", "With spin–orbit coupling a gap in r²SCAN+rVV10 is usually too narrow, so it needn't be nearer the real one than the gap without."], "caution": "The crystal's structure or ground state is in some doubt; see the notes after the results.", "structure": {"cell": {"a": 7.188, "b": 12.333, "c": 7.729, "beta": 107.59}, "sites": [["Tl", "2a", 0, 0, 0], ["Tl", "4g", 0, 0.3276, 0], ["Sn", "4h", 0, 0.1663, 0.5], ["Ta", "2d", 0, 0.5, 0.5], ["Se", "4i", 0.2706, 0, 0.7078], ["Se", "8j", 0.216, 0.35, 0.6991]], "relaxed_in": "r²SCAN+rVV10", "starting_structure": "a calculated one from the Alexandria database"}, "values": {"sites": {"Tl1": {"Vzz_1e21_V_per_m2": 12.6, "asymmetry": 0.63}, "Tl2": {"Vzz_1e21_V_per_m2": -7.5, "asymmetry": 0.15}, "Sn": {"Vzz_1e21_V_per_m2": -0.89, "asymmetry": 0.37}, "Ta": {"Vzz_1e21_V_per_m2": 5.31, "asymmetry": 0.55, "Vzz_axis": "at 76° to its shortest bond (to Se)", "isotope": "181Ta", "quadrupole_coupling_size_MHz": 407, "highest_NQR_line_MHz": 84.5}, "Se1": {"Vzz_1e21_V_per_m2": -5.33, "asymmetry": 0.57}, "Se2": {"Vzz_1e21_V_per_m2": -7.48, "asymmetry": 0.09}}}, "ground_state": {"method": "r²SCAN+rVV10", "program": "dft", "energy_above_hull_meV_per_atom": 3, "magnetic_order": "none"}, "notes_on_the_results": {"notes": ["By Löwdin's projections, Ta's d orbitals hold 3.65 electrons, and dxy + dx²−y² − (dxz + dyz)/2 − dz² is +0.05, with z along the axis of Vzz. These counts move charge from anions to cations, so they compare only between sites with like neighbours, and to about 0.03 electron. A positive imbalance makes Vzz more positive, but uneven p orbitals, which aren't counted, often outweigh it.", "The remaining notes are on the crystal's structure and ground state.", "In r²SCAN+rVV10, a gap as narrow as this crystal's is often half the real one, or less."]}, "run_times": {"this_property": ["r²SCAN+rVV10 single point with electric field gradients (12 atoms, 135 k-points): 7 s on 16 vCPUs (AMD EPYC).", "r²SCAN+rVV10 single point (12 atoms, 135 k-points): 17 s on 16 vCPUs (Intel Xeon).", "Together these used 6.4 vCPU-minutes."]}}